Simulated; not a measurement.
{"formula": "Bi5FeTi3O15", "space_group": "P2_1", "property": "band gap", "method": {"name": "HSE06, without phonons or spin–orbit coupling, but for the values that name the coupling", "program": "dft", "known_error": "In our tests on 44 magnetic insulators of 3d metals, HSE06 missed the measured gap, mostly an edge of absorption, by 0.7 eV on average, and was usually too wide."}, "notes": ["Whether the gap is direct is judged in the zone of the magnetic cell, which is twice as large as the crystal's primitive cell and folds its bands.", "Excitations within a partly filled d shell can absorb light far below this gap.", "That is with the moments along c, and is only an estimate, since a magnet's band edges may be other states in the two methods.", "The remaining notes are on the crystal's structure and ground state.", "r²SCAN+U can choose the wrong magnetic order, or give one to a crystal that really has none."], "caution": "The crystal's structure or ground state is in some doubt; see the notes after the results.", "structure": {"cell": {"a": 5.46, "b": 5.503, "c": 20.693, "beta": 97.54}, "sites": [["Bi", "2a", 0.0056, -0.0262, 0.0615], ["Bi", "2a", 0.1534, 0.0052, 0.2952], ["Bi", "2a", 0.2602, 0.0148, 0.4968], ["Bi", "2a", 0.3553, 0, 0.7057], ["Bi", "2a", 0.4443, 0.9699, 0.9378], ["Fe", "2a", 0.2932, 0.5581, 0.5971], ["Ti", "2a", 0.0996, 0.5522, 0.1965], ["Ti", "2a", 0.1956, 0.5587, 0.403], ["Ti", "2a", 0.4004, 0.5496, 0.8023], ["O", "2a", 0.0024, 0.0602, 0.8878], ["O", "2a", 0.0072, 0.8793, 0.3934], ["O", "2a", 0.0973, 0.8793, 0.6082], ["O", "2a", 0.121, 0.8069, 0.7745], ["O", "2a", 0.1493, 0.3059, 0.7752], ["O", "2a", 0.1666, 0.6034, 0.4989], ["O", "2a", 0.22, 0.598, 0.3105], ["O", "2a", 0.2365, 0.7541, 0], ["O", "2a", 0.263, 0.2539, 0.0002], ["O", "2a", 0.3212, 0.8483, 0.2046], ["O", "2a", 0.3831, 0.5653, 0.8871], ["O", "2a", 0.3858, 0.3506, 0.2044], ["O", "2a", 0.4106, 0.5991, 0.6919], ["O", "2a", 0.4242, 0.3034, 0.4218], ["O", "2a", 0.4896, 0.7985, 0.4244]], "relaxed_in": "r²SCAN+U (U = 2.5 eV on Fe and 1.4 eV on Ti)", "starting_structure": "a calculated one from the Materials Project"}, "values": {"band_gap_eV": 3.42, "gap_type": "indirect, but nearly direct", "least_direct_gap_eV": 3.45, "band_gap_with_spin_orbit_eV": 3.28, "sizes_of_the_largest_moments_within_atomic_spheres_μB": {"Fe": 3.98, "O": 0.13}}, "measured": ["Measured on Bi5FeTi3O15 (Aurivillius, Cmc21): band gap 2.1 eV (nanostructured, hydrothermal).", "Measured on Bi5Ti3FeO15 (Aurivillius, Cmc21): optical gap 3.3 eV (298 K, direct allowed transition, approximate, polycrystalline film, optical).", "Measured on Bi5Ti3FeO15 (Aurivillius, Cmc21): optical gap 3.3 eV (direct allowed transition, polycrystalline film, approximate)."], "ground_state": {"method": "r²SCAN+U", "program": "dft", "energy_above_hull_meV_per_atom": 10, "band_gap_eV": 2.55, "band_gap_with_spin_orbit_eV": 2.41, "magnetic_order": "antiferromagnetic"}, "notes_on_the_results": {"notes": ["The gap with spin–orbit coupling is HSE06's, less the 0.14 eV that the coupling takes from the gap in r²SCAN+U on this structure.", "The remaining notes are on the crystal's structure and ground state.", "The ground state's band edges weren't searched for again with spin–orbit coupling, so its gap with that may be too wide."]}, "run_times": {"this_property": ["HSE06 single point with band energies (96 atoms, 6 k-points, bands at 3 k-points, spin-polarised): 6.5 min on 32 vCPUs (AMD EPYC)."]}}